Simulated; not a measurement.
{"formula": "FeCo2Pt", "space_group": "I4/mmm", "property": "band gap", "method": {"name": "HSE06, without phonons or spin–orbit coupling", "program": "dft", "known_error": "In our tests HSE06 closed several narrow gaps, of up to 0.3 eV, and an optical one of 0.75 eV. A zero can also be false where the real crystal has a lower symmetry."}, "notes": ["The remaining notes are on the crystal's structure and ground state.", "r²SCAN puts the magnetic metals Cr, Fe and Co too low in energy beside many of their compounds, so one that has been made can seem unstable, most of all where that element is among its competing phases.", "r²SCAN can give a metal moments that are too large, or that the real one lacks, and can choose the wrong order."], "values": {"band_gap_eV": 0.0}, "structure": {"cell": {"a": 3.668, "c": 7.387}, "sites": [["Fe", "2a", 0, 0, 0], ["Co", "4d", 0, 0.5, 0.25], ["Pt", "2b", 0, 0, 0.5]], "relaxed_in": "r²SCAN", "starting_structure": "a calculated one from the Alexandria database"}, "ground_state": {"method": "r²SCAN", "program": "dft", "energy_above_hull_meV_per_atom": 99, "band_gap_eV": 0.0, "band_gap_with_spin_orbit_eV": 0.0, "magnetic_order": "ferromagnetic"}, "notes_on_the_results": {"notes": ["Neither spin has a gap at the Fermi level in HSE06."]}, "run_times": {"this_property": ["HSE06 single point with band energies (4 atoms, 432 k-points, bands at 11 k-points, spin-polarised): 25 s on 16 vCPUs (Intel Xeon).", "HSE06 single point (4 atoms, 432 k-points, spin-polarised): 54 s on 16 vCPUs (Intel Xeon).", "Together these used 21 vCPU-minutes."]}}